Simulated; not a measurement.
{"formula": "MnPd8Ge2", "space_group": "C2/m", "property": "altermagnetism and spin splitting", "method": {"name": "r²SCAN", "program": "dft", "known_error": "Its classing of a given order agreed with a second analysis for all 137 antiferromagnets in our tests, so it is as sure as the calculated order and structure."}, "notes": ["The remaining notes are on the crystal's structure and ground state.", "r²SCAN can give a metal moments that are too large, or that the real one lacks, and can choose the wrong order."], "caution": "The crystal's structure or ground state is in some doubt; see the notes after the results.", "values": {"is_altermagnet": false, "largest_spin_moment_within_a_sphere_μB": 4.17}, "structure": {"cell": {"a": 14.037, "b": 4.044, "c": 6.33, "beta": 112.77}, "sites": [["Mn", "2a", 0, 0, 0], ["Pd", "4i", 0.0994, 0, 0.4693], ["Pd", "4i", 0.1752, 0, 0.9407], ["Pd", "4i", 0.3308, 0, 0.7465], ["Pd", "4i", 0.4657, 0, 0.2533], ["Ge", "4i", 0.3034, 0, 0.3266]], "relaxed_in": "r²SCAN", "starting_structure": "a calculated one from the Alexandria database"}, "ground_state": {"method": "r²SCAN", "program": "dft", "energy_above_hull_meV_per_atom": 47, "magnetic_order": "antiferromagnetic"}, "notes_on_the_results": {"notes": ["In the calculated order, spins are parallel out to 4.04 Å, and opposed in all of the Mn–Mn pairs at 6.33 Å and in all at 7.30 Å. The real crystal's pattern can be another.", "It isn't an altermagnet, since a translation takes one spin's atoms to the other's, which makes the two spins' bands the same at every k-point. None of the orders that were searched is one.", "The remaining notes are on the crystal's structure and ground state.", "Against the structure on which the magnetic orders were first compared, the lowest one's relaxation strains the crystal by up to 13.9% and shifts atoms by up to 0.79 Å."]}}